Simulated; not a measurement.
{"step": "SiH4* + Br* → SiH3* + HBr*", "face": "Mo(111)", "about": "Part of a network of reactions for the thermal atomic layer deposition of Mo on itself. The slab was cut from the crystal at rev-vdW-DF2's lattice (a = 3.149 Å), and is 9.7 Å thick, with its lowest 50% of atoms held. In rev-vdW-DF2 its surface energy is 8% above that of the lowest face that was tried, (110). In rev-vdW-DF2's tests of this slab with Cl, CO and an adatom, a finer k-mesh than the energies' moved an energy of adsorption by up to 0.03 eV (1.5%), a wider cell (where the site was the same) by 0.010 eV (0.6%), and more held layers by 0.06 eV (3.7%), where the percentages are of those energies' mean size.", "method": "Plane-wave PAW DFT in our DFT code. rev-vdW-DF2 made the structures and vibrations, from starts that learned potentials proposed, and r²SCAN+rVV10, optB88-vdW and RPBE are single points on those structures. optB88-vdW is close kin to rev-vdW-DF2, so their agreement shows little, and RPBE has no dispersion, so it binds large fragments too weakly. A star marks what is adsorbed. Each fragment is alone in its cell on a clean face, where a film that grows is crowded and rough. Energies are electronic, with no zero-point energy unless they say so. The slab is Mo84, with its lowest 42 atoms held, in a cell of 1.20 nm² by 27.5 Å, with a dipole correction. Its k-mesh is 2×2 shifted for structures and 3×3 shifted for energies, which are extrapolated from a Gaussian smearing of 0.2 eV. Each energy had a search for lower electronic states. rev-vdW-DF2's also tested for a magnet, and the other methods have spin only where it found one. Reactants and products are each at their lowest found, and apart, from runs that aren't among those timed here. For a metal complex that any cycle doses, a whole silane, H2, O2, O3 and N2O, that is only among the forms in which it lands from the gas.", "search": "The learned potential PET-MAD began 36 scans and 80 guesses with the bonds half made, and refined the lowest.", "known_errors": ["Against 9 binding energies of H, O and small molecules on Ru, Rh and Ir, derived from measurements, the mean absolute error was 0.33 eV (29% of the mean size) in rev-vdW-DF2, 0.49 (43%) in r²SCAN+rVV10, 0.33 (29%) in optB88-vdW and 0.29 (25%) in RPBE. In rev-vdW-DF2, all of them were too strong. RPBE's error is mostly that of NH₃ and two alkanes, which it binds too weakly or not at all. In rev-vdW-DF2, 7 differences between them of over 0.2 eV (0.61 on average) were 25% off, and 100% had the right sign. So rev-vdW-DF2 missed our pass mark (0.2 eV and 25%, with differences under 50% off and 85% right in sign). Trends between faces are barely tested. No measured case had a halogen, a precursor or a large ligand, or was on Mo or a compound.", "A random 162 steps were searched again on PET-MAD alone, about three times as hard and from another seed. In rev-vdW-DF2 its top was over 0.1 eV lower (about 14% of a typical barrier) in 24, and that much higher in 11. Only 10 of the lower ones were converged saddles that lead to the products, and those were at most 0.5 eV lower.", "As a test of the program alone, VASP made r²SCAN+rVV10 single points on the same structures for 1099 steps of smaller fragments without spin. Its barriers differed from our DFT code's by a mean 0.004 eV (0.6% of their mean size), and by at most 0.03."], "outcome": "Its barrier is unknown, which doesn't show that the step is slow. The search with the potential found no path from these reactants to these products.", "reaction_energy_eV": {"rev-vdW-DF2": -0.16, "r²SCAN+rVV10": -0.28, "optB88-vdW": 0.08, "RPBE": -0.15, "range": "0.36 eV, 215% of their mean size (0.36 eV without RPBE)", "signs": "differ"}, "run_times": ["a search for a fragment's poses with the learned potential PET-MAD (89 atoms): 348 s on 16 vCPUs (Intel Xeon).", "a search for a step's saddles with the learned potential PET-MAD (90 atoms): 852 s on 16 vCPUs (AMD EPYC)."]}